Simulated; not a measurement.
{"formula": "ReAlGe", "space_group": "I4mm", "property": "Bader charges", "method": {"name": "r²SCAN, with Bader's analysis of the density", "program": "our DFT code", "known_error": "In our tests on over 100 crystals, our DFT code's and VASP's mean charges of an element differed by 0.01 e in the median, and by about 0.3 e at most, in perchlorates, where our DFT code's match a calculation with all the electrons."}, "notes": ["A Bader charge is not an oxidation state: in a salt it's usually smaller, and in an alloy it also counts how the atoms share the space.", "Our own script averages the atoms' charges, and gives any maximum of the density on a bond between two like atoms of a non-metal or metalloid to those atoms.", "The values leave out spin–orbit coupling.", "The remaining notes are on the crystal's structure and ground state.", "In an intermetallic compound, boride, carbide or silicide of a transition metal, the gap in r²SCAN can be too wide as well as too narrow.", "With spin–orbit coupling a gap in r²SCAN is usually too narrow, so it needn't be nearer the real one than the gap without."], "structure": {"cell": {"a": 3.24, "c": 8.127}, "sites": [["Re", "2a", 0, 0, 0], ["Al", "2a", 0, 0, 0.3321], ["Ge", "2a", 0, 0, 0.6585]], "relaxed_in": "r²SCAN", "starting_structure": "a calculated one from the Materials Project"}, "values": {"mean_charges_e": {"Re": -1.71, "Al": 2.06, "Ge": -0.34}, "mean_basin_volumes_Å3": {"Re": 22.4, "Al": 5.2, "Ge": 15.1}}, "ground_state": {"method": "r²SCAN", "program": "our DFT code", "energy_above_hull_meV_per_atom": 0, "magnetic_order": "none"}, "run_times": {"this_property": ["Our DFT code, r²SCAN single point with Bader charges (3 atoms, 864 k-points): 10 s on 4 vCPUs (Intel Xeon)."]}}